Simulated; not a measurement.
{"fragment": "CH2C", "formula": "C2H2", "covered_by": "O*, 4 in the cell, or 3.9 a nm²", "face": "Ir(111)", "about": "Part of a network of reactions for the thermal atomic layer deposition of Ir on itself. The slab was cut from the crystal at rev-vdW-DF2's lattice (a = 3.859 Å), and is 11.1 Å thick, with its lowest 67% of atoms held. In rev-vdW-DF2's tests of this slab with Cl, CO and an adatom, a finer k-mesh than the energies' moved an energy of adsorption by up to 0.02 eV (1.0%), a wider cell (where the site was the same) by 0.05 eV (2.3%), and more held layers by 0.06 eV (2.9%), where the percentages are of those energies' mean size.", "method": "Plane-wave PAW DFT in our DFT code. rev-vdW-DF2 made the structures and vibrations, from starts that learned potentials proposed, and r²SCAN+rVV10, optB88-vdW and RPBE are single points on those structures. optB88-vdW is close kin to rev-vdW-DF2, so their agreement shows little. RPBE has no dispersion, so it binds large fragments too weakly, to the slab and to each other. A star marks what is adsorbed. Energies are electronic, with no zero-point energy unless they say so. PET-MAD ran with D3 dispersion. The slab is Ir96, with its lowest 64 atoms held, in a cell of 1.03 nm² by 27.5 Å, with a dipole correction. Its k-mesh is 2×2 shifted for structures and 3×3 shifted for energies, which are extrapolated from a Gaussian smearing of 0.2 eV. Each energy had a search for lower electronic states. rev-vdW-DF2's also tested for a magnet, and the other methods have spin only where it found one. In a bond or a structure the slab's atoms are marked (s) and the layer's (l), and z is from the slab's highest atom under the layer alone. Atoms count as bonded within 1.22 times the sum of their covalent radii plus 0.1 Å, and hollows of different stacking aren't told apart. Wavenumbers are with the slab held still, so by the reduced mass the stretch of a bond to one of its atoms is too low, by up to about half where that atom is much the lighter. The layer is held still too, so the stretch of a heavy atom's bond to one of its light atoms can be several times too low. The layer's copies are spectators, and whatever the equation names is added to them. Every structure has that same count, which stay whole on the slab but are arranged anew, and its energy is taken against the layer alone, as its own search arranged it, which needn't be the lowest way. What is added can squeeze the spectators into the rest of a small cell, which can cost more than on a wide face at this coverage. Only a metal atom that is added, bare or in a complex, may bond to spectators, and not if one of its ligands is their like. Any other bond to one counts as another species, and so as another step. Whether such a layer would form, or last at a process's temperature, isn't tested here.", "the_layer_alone_in_rev-vdW-DF2": {"copies_by_their_bonds": {"O to 3 Ir": 4}}, "known_errors": ["Against 9 binding energies of H, O and small molecules on Ru, Rh and Ir, derived from measurements, the mean absolute error was 0.33 eV (29% of the mean size) in rev-vdW-DF2, 0.49 (43%) in r²SCAN+rVV10, 0.33 (29%) in optB88-vdW and 0.29 (25%) in RPBE. In rev-vdW-DF2, all of them were too strong. RPBE's error is mostly that of NH₃ and two alkanes, which it binds too weakly or not at all. In rev-vdW-DF2, 7 differences between them of over 0.2 eV (0.61 on average) were 25% off, and 100% had the right sign. So rev-vdW-DF2 missed our pass mark (0.2 eV and 25%, with differences under 50% off and 85% right in sign). Trends between faces are barely tested. No measured case had a halogen, a precursor or a large ligand, or was on Mo or a compound.", "That check is of clean faces. Among spectators only two values were checked, water's binding among O on Ru and CO's barrier to burning among O on Rh (with 0.44 of a layer, against the measured 0.5), and the mean absolute error was 0.18 eV (20% of the mean size) in rev-vdW-DF2, 0.33 (37%) in r²SCAN+rVV10, 0.18 (21%) in optB88-vdW and 0.27 (30%) in RPBE. These are too few for a pass.", "A lower arrangement may exist. A fragment that is no step's reactant has seldom had such a start.", "Of 161 random states and tops on covered faces, a search twice as long from another seed found one lower by over 0.1 eV for 29 (18%), by 1.12 eV at most, and only a higher one for 25. It found one for 1 of the 2 that had none.", "In 14 random cases with no spin in the narrower cells, VASP's r²SCAN+rVV10 gave the saddles' heights over their two ends within 0.008 eV of this program's on average (1.0% of their mean size), and 0.04 eV at worst."], "search": "The learned potential PET-MAD relaxed 72 starts, and then 32 changes to the lowest. Another learned potential relaxed the lowest again. DFT relaxed 4 of the proposed structures.", "reaction": "2 CH4(g) → CH2C* + 3 H2(g)", "its_energy_eV": {"covered": {"rev-vdW-DF2": 1.61, "r²SCAN+rVV10": 1.67, "optB88-vdW": 1.69, "RPBE": 2.41, "range": "0.80 eV, 43% of their mean size (0.08 eV without RPBE)", "signs": "agree"}, "clean": {"rev-vdW-DF2": 1.35, "r²SCAN+rVV10": 1.41, "optB88-vdW": 1.43, "RPBE": 2.09}}, "rise_from_the_clean_face_eV": {"rev-vdW-DF2": 0.27, "r²SCAN+rVV10": 0.26, "optB88-vdW": 0.26, "RPBE": 0.32, "range": "0.06 eV, 22% of their mean size (0.01 eV without RPBE)", "signs": "agree"}, "in_rev-vdW-DF2": {"bonded": "C to 3 Ir; C to 1 Ir", "bonded_on_the_clean_face": "C to 3 Ir; C to 1 Ir", "bonds_to_the_slab_Å": {"C1–Ir(s)": [1.99, 2.01, 2.1], "C2–Ir(s)": [2.24]}, "own_bonds_Å": {"C1–C2": 1.41, "C2–H3": 1.09, "C2–H4": 1.09}, "bader_charge_e": -0.28, "bader_charges_e": {"C1": -0.37, "C2": -0.07, "H3": 0.08, "H4": 0.08}, "work_function_eV": {"the_layer_alone": 6.01, "with_it": 5.62}, "wavenumbers_cm-1": "214 268 405 462 521 711 919 969 1246 1410 3009 3095", "to_the_nearest_spectators_Å": ["H4–O(l) 2.85", "H3–O(l) 3.48", "C1–O(l) 4.05"], "structure_Å": "C1 0.00 0.00 1.24; C2 -0.93 -0.55 2.15; H3 -0.69 -1.49 2.66; H4 -1.65 0.10 2.66; Ir(s) -1.45 -0.88 0.00; Ir(s) 1.31 -0.84 0.00; Ir(s) -0.06 1.58 0.01; O(l) -4.08 0.72 1.31; O(l) 1.32 -3.98 1.29; O(l) 3.99 0.69 1.28"}, "run_times": ["a search for a fragment's layers with the learned potential PET-MAD (114 atoms): 1,346 s on 16 vCPUs (AMD EPYC).", "anneals by molecular dynamics, and relaxations with a learned potential, and not DFT (100 atoms): 142 s on one shared H100.", "relaxations with a learned potential, and not DFT, 2 runs (100 to 104 atoms): 1 s each on one shared H100.", "rev-vdW-DF2 relaxation of a slab in our DFT code, 8 runs (100 to 104 atoms): 65 to 264 s each on 16 vCPUs (AMD EPYC, Intel Xeon).", "rev-vdW-DF2 single point on a slab in our DFT code, with a search for lower electronic states, 3 runs (100 to 104 atoms): 51 to 664 s each on 16 vCPUs (AMD EPYC).", "a search for a fragment's poses with the learned potential PET-MAD (100 atoms): 146 s on 16 vCPUs (AMD EPYC).", "a search for a fragment's poses among spectators with the learned potential PET-MAD (104 atoms): 413 s on 16 vCPUs (Intel Xeon).", "r²SCAN+rVV10 single point on a slab in our DFT code, with a search for lower electronic states, 2 runs (100 to 104 atoms): 220 to 534 s each on 16 vCPUs (AMD EPYC, Intel Xeon).", "optB88-vdW single point on a slab in our DFT code, with a search for lower electronic states, 2 runs (100 to 104 atoms): 72 to 202 s each on 16 vCPUs (AMD EPYC, Intel Xeon).", "RPBE single point on a slab in our DFT code, with a search for lower electronic states, 2 runs (100 to 104 atoms): 43 to 60 s each on 16 vCPUs (AMD EPYC).", "rev-vdW-DF2 force constants of an adsorbate by finite differences in our DFT code (104 atoms): 2,386 s on 16 vCPUs (Intel Xeon)."]}